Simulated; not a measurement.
{"formula": "HgF", "space_group": "I4/mmm", "property": "band gap", "method": {"name": "HSE06, without phonons or spin–orbit coupling, but for the values that name the coupling", "program": "dft", "known_error": ""}, "notes": ["The change that spin–orbit coupling makes to the gap is from HSE06 made self-consistent with it.", "Coordinates of k are in the reciprocal axes of the conventional cell."], "values": {"band_gap_eV": 1.98, "gap_type": "indirect", "valence_top_at": "zone-boundary point k = (0.5, 0.5, 0.5)", "conduction_bottom_at": "zone-boundary point k = (0, 0, 1)", "least_direct_gap_eV": 3.64, "least_direct_gap_at": "zone-boundary point k = (0, 0, 1)", "band_gap_with_spin_orbit_eV": 2.0, "least_direct_gap_with_spin_orbit_eV": 3.69}, "structure": {"cell": {"a": 3.592, "c": 11.017}, "sites": [["Hg", "4e", 0, 0, 0.1148], ["F", "4e", 0, 0, 0.3105]], "relaxed_in": "r²SCAN+rVV10", "starting_structure": "a measured one from the Crystallography Open Database"}, "ground_state": {"method": "r²SCAN+rVV10", "program": "dft", "energy_above_hull_meV_per_atom": 0, "band_gap_eV": 1.55, "band_gap_with_spin_orbit_eV": 1.57, "magnetic_order": "none"}, "run_times": {"this_property": ["HSE06 single point with band energies, 2 runs (4 atoms): 4 s (147 k-points, bands at 4 k-points) and 5 s (75 k-points, bands at 2 k-points) on 16 vCPUs.", "HSE06+SOC single point with band energies (4 atoms, 75 k-points, bands at 2 k-points): 10 s on 16 vCPUs (AMD EPYC).", "Together these used 5.1 vCPU-minutes."]}}